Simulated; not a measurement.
{"material": "amorphous SiO₂/largely crystalline HfO₂ with an oxide layer of 75% Ca and 25% Zr", "family": "dipole layers between amorphous silica and largely crystalline hafnia", "design": {"dopant": "Ca", "codopant": "Zr", "share": 25}, "added_cations_1e14_per_cm2": {"Ca": 5.44, "Zr": 1.81}, "method": "Learned potentials made this structure. NEP89 quenched the two films, and PET-MAD relaxed them, and then, with every mass set to 25 u, melted the middle of the stack at 5000 K, held it at 3200 K for 4.5 ps, cooled it to 1400 K in 9 ps and then to 100 K, and relaxed it. r²SCAN at 500 eV (PAW, Γ point, dipole correction) then relaxed it for up to 12 steps, towards 0.12 eV/Å. Atoms tagged 0 stayed where the potentials put them, and those tagged 2 moved as one body. The undoped stacks' and crystalline oxides' values were calculated beforehand in the DFT code, with the same PAW files. A threshold shift is the vacuum step of a blank, which is the same stack with a layer of HfO₂, less this stack's.", "check_against_measurements": "This method missed its check: for six elements, differences between mean shifts were 0.32 V off, where 0.25 was allowed and predicting no change gives 0.44. That supports a large change's direction, and not its size. The other quantities are unchecked. No measured shift was compared for Ca. No measured shift was compared for Zr.", "limits": "There is no silicon channel, gate metal or fixed charge, and the layer was put at the interface by hand. The potentials have no explicit long-range electrostatics. PET-MAD's energies favour large dipoles more than r²SCAN's do, so it probably exaggerates differences between layers. The slab's free faces can set its gap. The melt's height is fixed by an assumed volume for each oxide, which the added thickness mostly repeats.", "note": "This is one small glass. Its step scatters from glass to glass by 0.6 to 1.2 V, depending on the layer, so only the mean of many is a prediction. A state's shares are as the DFT code divides it among the atoms, and another division would give other shares.", "zero_of_the_shifts": "The blank only adds HfO₂ to HfO₂, which should shift nothing, yet its vacuum step lies 0.26 ± 0.05 V from that of the stack with no layer, for an unknown cause. So the zero of these shifts is unsure by about that much, and those from the blank were mostly more negative than the measured ones.", "threshold_shift_of_all_cells_V": {"mean": -0.646, "standard_error": 0.07, "cells": 127, "mean_from_the_stack_with_no_layer": -0.382}, "r2SCAN": {"vacuum_step_hafnia_less_silica_eV": -1.419, "slab_gap_eV": 3.765, "highest_filled_state_shares": {"O": 0.94, "Si": 0.04, "Hf": 0.0, "Ca": 0.02, "Zr": 0.0}, "lowest_empty_state_shares": {"O": 0.59, "Si": 0.41, "Hf": 0.0, "Ca": 0.0, "Zr": 0.0}, "threshold_shift_V": -0.009, "largest_force_left_eV_per_angstrom": 0.107, "dopants": {"Ca": {"effective_coordination_number": 4.81, "oxygen_bond_angstrom": 2.321, "share_of_its_oxygens_on_Si": 0.71, "share_of_its_oxygens_on_Hf": 0.38}, "Zr": {"effective_coordination_number": 5.3, "oxygen_bond_angstrom": 2.09, "share_of_its_oxygens_on_Si": 0.33, "share_of_its_oxygens_on_Hf": 0.67}}, "Si_O_Si_bridges": 40, "oxygens_on_one_Si": 16, "O_O_bonds": 0}, "structure_from_the_learned_potentials": {"cell_angstrom": [10.5, 10.5, 29.0], "elements": "O Si Si Si O O O Si O O O Si Si O Si O Si Si Si O Si O O Si O O O Si Si O O O O O Si O O Si O O Si O O O O Si O O Si O O O O Si O Si O O O Si Si O O Si O O O O O O O O O O O O O O O Hf O O O Hf O O O Hf O O Hf O Hf O O O O Hf O O O Hf O O Hf O O Hf Hf Hf O O O Hf O Hf O O O O O Hf Hf Hf Hf O O O Hf Hf O O Hf O O O Hf Hf Hf O Hf O O O O Ca O Zr Ca Zr O Ca O O Ca O O O O O Ca Ca", "tags": "001111000001101110010001101001100011101001111100110101001111100011011110122121111112121212212111211222211221211221212212121221111222122211212221111111111111111111", "positions_angstrom": [[3.377, 3.662, 6.107], [4.443, 4.417, 7.09], [7.643, 5.092, 9.566], [1.554, 0.715, 14.298], [7.572, 6.028, 13.462], [0.883, 5.549, 11.537], [4.053, 10.207, 8.555], [3.452, 9.07, 7.552], [10.32, 10.194, 5.92], [0.429, 7.787, 7.203], [9.6, 4.135, 7.418], [2.954, 8.911, 15.551], [5.21, 8.828, 9.358], [0.727, 4.237, 5.463], [9.759, 1.086, 15.997], [5.67, 9.579, 12.898], [10.239, 6.574, 10.994], [1.226, 7.245, 8.552], [0.24, 4.218, 8.537], [2.766, 5.201, 13.366], [5.361, 7.169, 7.035], [0.87, 9.965, 8.375], [9.397, 2.346, 5.429], [8.211, 7.471, 12.955], [1.051, 1.136, 10.13], [4.699, 8.564, 6.648], [7.307, 4.046, 14.897], [9.644, 3.925, 5.831], [10.428, 0.563, 9.05], [9.693, 7.382, 12.283], [9.097, 1.017, 9.982], [4.219, 6.012, 6.968], [7.773, 5.666, 8.062], [6.551, 6.678, 6.043], [1.844, 1.502, 11.496], [8.899, 2.856, 12.022], [10.314, 3.511, 9.892], [0.819, 9.331, 6.875], [2.896, 9.506, 17.093], [2.749, 7.837, 8.39], [1.814, 3.294, 6.309], [8.885, 5.824, 10.375], [3.266, 0.889, 11.59], [0.943, 0.916, 12.8], [2.761, 10.153, 14.503], [2.288, 4.765, 11.867], [6.019, 4.172, 6.698], [0.948, 5.666, 8.648], [5.94, 8.766, 11.588], [6.268, 9.762, 10.211], [9.992, 1.498, 7.797], [9.828, 5.271, 14.402], [1.41, 1.772, 5.899], [4.725, 4.333, 10.136], [2.364, 9.515, 6.424], [7.235, 5.285, 6.553], [1.806, 7.785, 15.31], [5.19, 3.182, 11.134], [0.448, 7.645, 9.957], [9.04, 2.626, 10.451], [8.294, 5.333, 14.811], [4.112, 3.984, 8.615], [5.928, 7.349, 8.563], [10.37, 1.303, 6.215], [6.113, 5.293, 10.128], [1.84, 3.171, 11.849], [1.483, 3.366, 7.907], [7.21, 7.807, 11.724], [4.661, 8.121, 10.744], [7.808, 3.463, 9.722], [3.446, 5.124, 10.799], [8.346, 4.826, 5.436], [8.642, 1.285, 19.863], [3.229, 5.21, 21.753], [10.228, 10.459, 21.75], [6.65, 9.442, 17.788], [6.727, 7.737, 21.563], [4.978, 3.919, 19.614], [3.199, 4.03, 17.932], [3.198, 7.81, 19.447], [4.898, 6.624, 19.929], [1.425, 3.83, 19.656], [10.134, 4.172, 17.881], [10.228, 3.736, 23.139], [8.366, 9.023, 19.67], [8.477, 2.442, 23.51], [8.454, 3.865, 19.712], [1.478, 1.073, 22.033], [0.363, 0.096, 15.323], [4.977, 7.695, 23.518], [3.229, 3.735, 23.136], [1.825, 2.179, 14.865], [4.98, 1.072, 22.033], [1.362, 1.294, 19.816], [1.45, 6.57, 19.882], [10.166, 9.422, 17.899], [3.227, 2.484, 21.549], [8.37, 10.483, 18.3], [4.989, 1.368, 19.829], [1.482, 4.882, 23.57], [3.228, 10.457, 21.747], [8.478, 6.328, 22.05], [1.477, 2.442, 23.503], [6.753, 4.115, 17.766], [3.098, 6.092, 15.143], [8.478, 10.139, 23.567], [10.229, 5.212, 21.757], [6.528, 8.034, 19.411], [10.227, 8.992, 23.145], [1.439, 0.051, 18.179], [3.223, 6.611, 17.852], [4.978, 2.441, 23.505], [10.221, 2.488, 21.552], [1.424, 5.257, 18.072], [4.979, 4.881, 23.568], [10.213, 7.947, 19.432], [10.219, 7.739, 21.564], [8.475, 7.696, 23.525], [4.719, 9.154, 19.297], [6.727, 2.485, 21.55], [6.562, 6.651, 18.039], [8.478, 1.075, 22.035], [6.712, 2.87, 19.47], [4.98, 6.324, 22.046], [6.73, 3.734, 23.138], [6.854, 1.471, 18.039], [1.577, 9.102, 19.527], [10.331, 6.722, 17.848], [5.058, 0.332, 18.023], [3.228, 8.99, 23.142], [6.73, 5.21, 21.755], [1.479, 10.138, 23.564], [10.179, 2.785, 19.406], [4.977, 10.137, 23.564], [1.475, 7.696, 23.517], [8.48, 4.883, 23.571], [4.972, 5.303, 18.001], [3.203, 2.75, 19.473], [6.728, 8.99, 23.144], [6.485, 1.824, 13.744], [1.478, 6.325, 22.047], [6.729, 10.457, 21.75], [3.226, 7.735, 21.561], [8.554, 6.562, 19.84], [4.587, 5.038, 15.982], [3.527, 2.844, 16.011], [9.269, 2.372, 15.218], [7.062, 2.143, 15.499], [0.098, 3.374, 13.615], [8.429, 5.405, 18.125], [8.281, 8.407, 14.244], [6.898, 3.836, 12.563], [3.153, 1.364, 17.948], [10.266, 1.405, 17.583], [6.318, 9.277, 15.02], [8.267, 6.165, 16.192], [8.32, 0.307, 16.164], [1.724, 5.111, 16.088], [4.292, 8.033, 15.293], [5.271, 1.103, 16.124], [10.082, 7.569, 15.622], [5.324, 1.09, 11.809]]}, "structure_after_r2SCAN": {"cell_angstrom": [10.5, 10.5, 29.0], "elements": "O Si Si Si O O O Si O O O Si Si O Si O Si Si Si O Si O O Si O O O Si Si O O O O O Si O O Si O O Si O O O O Si O O Si O O O O Si O Si O O O Si Si O O Si O O O O O O O O O O O O O O O Hf O O O Hf O O O Hf O O Hf O Hf O O O O Hf O O O Hf O O Hf O O Hf Hf Hf O O O Hf O Hf O O O O O Hf Hf Hf Hf O O O Hf Hf O O Hf O O O Hf Hf Hf O Hf O O O O Ca O Zr Ca Zr O Ca O O Ca O O O O O Ca Ca", "tags": "001111000001101110010001101001100011101001111100110101001111100011011110122121111112121212212111211222211221211221212212121221111222122211212221111111111111111111", "positions_angstrom": [[3.377, 3.662, 6.107], [4.443, 4.417, 7.09], [7.618, 5.05, 9.549], [1.322, 0.587, 14.23], [7.347, 5.863, 13.312], [0.855, 5.504, 11.474], [4.053, 10.207, 8.555], [3.452, 9.07, 7.552], [10.32, 10.194, 5.92], [0.429, 7.787, 7.203], [9.6, 4.135, 7.418], [2.745, 8.79, 15.43], [5.195, 8.789, 9.346], [0.727, 4.237, 5.463], [9.455, 0.901, 15.85], [5.594, 9.418, 12.896], [10.207, 6.529, 10.962], [1.226, 7.245, 8.552], [0.24, 4.218, 8.537], [2.64, 5.117, 13.367], [5.361, 7.169, 7.035], [0.87, 9.965, 8.375], [9.397, 2.346, 5.429], [8.097, 7.287, 12.877], [1.048, 1.139, 10.107], [4.699, 8.564, 6.648], [6.994, 3.872, 14.78], [9.644, 3.925, 5.831], [10.428, 0.563, 9.05], [9.62, 7.244, 12.29], [9.086, 0.974, 9.961], [4.219, 6.012, 6.968], [7.773, 5.666, 8.062], [6.551, 6.678, 6.043], [1.736, 1.451, 11.529], [8.844, 2.804, 11.968], [10.292, 3.479, 9.869], [0.819, 9.331, 6.875], [2.701, 9.361, 16.986], [2.749, 7.837, 8.39], [1.814, 3.294, 6.309], [8.868, 5.771, 10.339], [3.137, 0.825, 11.742], [0.733, 0.832, 12.732], [2.543, 10.043, 14.411], [2.216, 4.687, 11.861], [6.019, 4.172, 6.698], [0.948, 5.666, 8.648], [5.89, 8.653, 11.568], [6.236, 9.703, 10.227], [9.992, 1.498, 7.797], [9.513, 5.106, 14.347], [1.41, 1.772, 5.899], [4.698, 4.267, 10.131], [2.364, 9.515, 6.424], [7.235, 5.285, 6.553], [1.576, 7.694, 15.216], [5.141, 3.03, 11.026], [0.412, 7.632, 9.95], [9.015, 2.587, 10.401], [7.962, 5.16, 14.707], [4.112, 3.984, 8.615], [5.928, 7.349, 8.563], [10.37, 1.303, 6.215], [6.091, 5.22, 10.136], [1.734, 3.109, 11.87], [1.483, 3.366, 7.907], [7.17, 7.704, 11.619], [4.603, 8.064, 10.699], [7.786, 3.418, 9.662], [3.429, 5.017, 10.845], [8.346, 4.826, 5.436], [8.263, 1.048, 19.695], [2.856, 4.952, 21.574], [9.855, 10.201, 21.571], [6.293, 9.214, 17.587], [6.354, 7.479, 21.384], [4.626, 3.662, 19.483], [2.839, 3.861, 17.807], [2.85, 7.595, 19.267], [4.52, 6.377, 19.756], [1.053, 3.588, 19.507], [9.781, 3.949, 17.717], [9.856, 3.478, 22.96], [7.997, 8.796, 19.492], [8.104, 2.184, 23.331], [8.099, 3.632, 19.556], [1.105, 0.815, 21.854], [0.14, -0.048, 15.252], [4.604, 7.437, 23.34], [2.856, 3.477, 22.957], [1.556, 2.047, 14.823], [4.607, 0.814, 21.854], [1.002, 1.043, 19.637], [1.115, 6.337, 19.702], [9.817, 9.222, 17.756], [2.854, 2.226, 21.37], [8.009, 10.257, 18.123], [4.623, 1.113, 19.642], [1.109, 4.624, 23.391], [2.855, 10.199, 21.568], [8.105, 6.07, 21.871], [1.104, 2.184, 23.325], [6.397, 3.886, 17.635], [2.862, 5.981, 15.159], [8.105, 9.881, 23.388], [9.856, 4.954, 21.578], [6.166, 7.821, 19.25], [9.854, 8.734, 22.966], [1.097, -0.153, 17.994], [2.899, 6.44, 17.638], [4.605, 2.183, 23.326], [9.848, 2.23, 21.373], [1.058, 5.033, 17.93], [4.606, 4.623, 23.39], [9.858, 7.736, 19.261], [9.846, 7.481, 21.385], [8.102, 7.438, 23.346], [4.383, 8.924, 19.153], [6.354, 2.227, 21.371], [6.218, 6.428, 17.912], [8.105, 0.817, 21.856], [6.364, 2.61, 19.302], [4.607, 6.066, 21.868], [6.357, 3.476, 22.959], [6.509, 1.235, 17.858], [1.24, 8.875, 19.314], [9.979, 6.504, 17.708], [4.671, 0.101, 17.825], [2.855, 8.732, 22.963], [6.357, 4.952, 21.576], [1.106, 9.88, 23.385], [9.814, 2.556, 19.24], [4.604, 9.879, 23.386], [1.102, 7.438, 23.338], [8.107, 4.625, 23.392], [4.64, 5.074, 17.915], [2.84, 2.532, 19.309], [6.355, 8.732, 22.966], [6.337, 1.654, 13.574], [1.105, 6.067, 21.868], [6.356, 10.199, 21.571], [2.853, 7.477, 21.383], [8.211, 6.329, 19.687], [4.308, 4.838, 15.904], [3.3, 2.682, 15.868], [8.99, 2.193, 15.073], [6.771, 1.944, 15.357], [-0.056, 3.285, 13.611], [8.071, 5.179, 17.99], [8.14, 8.162, 14.205], [6.803, 3.662, 12.438], [2.796, 1.2, 17.763], [9.902, 1.204, 17.445], [6.187, 8.972, 15.018], [7.9, 5.982, 16.083], [8.018, 0.109, 15.981], [1.357, 5.022, 15.944], [4.074, 7.894, 15.204], [4.953, 0.938, 15.951], [9.91, 7.187, 15.474], [5.202, 0.928, 11.729]]}, "run_times": ["melt and quench of 2 cells with the learned potential PET-MAD, 64 runs (162 atoms): 1,955 to 5,903 s each on 4 vCPUs (AMD EPYC, Intel Xeon).", "r²SCAN relaxation, 127 runs (162 atoms): 81 to 926 s each on 16 vCPUs (AMD EPYC, Intel Xeon).", "HSE06 single point, 4 runs (162 atoms): 489 to 983 s each on 16 vCPUs (AMD EPYC, Intel Xeon)."]}